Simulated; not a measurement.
{"step": "CHCO* → CH* + CO*", "face": "W(110)", "about": "Part of a network of reactions for the thermal atomic layer deposition of W on itself. The slab was cut from the crystal at rev-vdW-DF2's lattice (a = 3.172 Å), and is 6.7 Å thick, with its lowest 50% of atoms held. In rev-vdW-DF2's tests of this slab with Cl, CO and an adatom, a finer k-mesh than the energies' moved an energy of adsorption by up to 0.04 eV (2.1%), a wider cell (where the site was the same) by 0.010 eV (0.5%), and more held layers by 0.02 eV (0.8%), where the percentages are of those energies' mean size.", "method": "Plane-wave PAW DFT in our DFT code. rev-vdW-DF2 made the structures and vibrations, from starts that learned potentials proposed, and r²SCAN+rVV10, optB88-vdW and RPBE are single points on those structures. optB88-vdW is close kin to rev-vdW-DF2, so their agreement shows little, and RPBE has no dispersion, so it binds large fragments too weakly. A star marks what is adsorbed. Each fragment is alone in its cell on a clean face, where a film that grows is crowded and rough. Energies are electronic, with no zero-point energy unless they say so. The slab is W64, with its lowest 32 atoms held, in a cell of 1.14 nm² by 22.5 Å, with a dipole correction. Its k-mesh is 3×3 for structures and 3×3 for energies, which are extrapolated from a Gaussian smearing of 0.2 eV. Each energy had a search for lower electronic states. rev-vdW-DF2's also tested for a magnet, and the other methods have spin only where it found one. Wavenumbers are with the slab held still, so by the reduced mass the stretch of a bond to one of its atoms is too low, by up to about half where that atom is much the lighter. Reactants and products are each at their lowest found, and apart, from runs that aren't among those timed here. Atoms count as bonded within 1.22 times the sum of their covalent radii plus 0.1 Å, and hollows of different stacking aren't told apart.", "search": "The learned potential PET-MAD began 18 scans and 40 guesses with the bonds half made, and refined the lowest, which it also tried at 24 other places. Another learned potential climbed from 32 copies of the lowest tops. DFT tried 3 of the lowest paths, and a lower one may exist. Moves between sites and conformers are taken to be faster than the step. One calculator jumped between all these structures, which is the likely cause of any warning on its trajectory's energy.", "known_errors": ["Against 15 barriers of small molecules on Ru, Rh, Ir and NiAl, derived from measurements (three are those of functionals that match molecular beams, one of them RPBE), the mean absolute error was 0.41 eV (46% of the mean size) in rev-vdW-DF2, 0.50 (55%) in r²SCAN+rVV10, 0.35 (39%) in optB88-vdW and 0.16 (18%) in RPBE. On average rev-vdW-DF2 put the 7 from the gas 0.56 eV (77%) too low, the 5 splittings on the surface 0.29 eV (31%) too low and the 3 recombinations 0.28 eV (22%) too high. In rev-vdW-DF2, 29 differences between them of over 0.2 eV (0.87 on average) were 58% off, and 86% had the right sign. So rev-vdW-DF2 missed our pass mark (0.2 eV and 25%, with differences under 50% off and 85% right in sign). RPBE met it. Trends between faces are barely tested. No measured case had a halogen, a precursor or a large ligand, or was on Mo or a silicide.", "A random 162 steps were searched again on PET-MAD alone, about three times as hard and from another seed. In rev-vdW-DF2 its top was over 0.1 eV lower (about 14% of a typical barrier) in 24, and that much higher in 11. Only 10 of the lower ones were converged saddles that lead to the products, and those were at most 0.5 eV lower.", "As a test of the program alone, VASP made r²SCAN+rVV10 single points on the same structures for 1099 steps of smaller fragments without spin. Its barriers differed from our DFT code's by a mean 0.004 eV (0.6% of their mean size), and by at most 0.03."], "outcome": "The top is a saddle that was converged on DFT's forces, with a negative curvature along its mode. DFT relaxations from its two sides gave the structures before and after it. Those could stop at 0.05 eV/Å, so either may be a shelf and no true minimum.", "top_above_the_reactants_eV": {"rev-vdW-DF2": 0.82, "r²SCAN+rVV10": 0.83, "optB88-vdW": 0.79, "RPBE": 0.82, "range": "0.04 eV, 5% of their mean size (0.04 eV without RPBE)"}, "reaction_energy_eV": {"rev-vdW-DF2": -0.3, "r²SCAN+rVV10": -0.47, "optB88-vdW": -0.31, "RPBE": -0.38, "range": "0.17 eV, 47% of their mean size (0.17 eV without RPBE)", "signs": "agree"}, "rates": {"about": "By transition-state theory, at kT/h over the highest in free energy of the top and the two sides, with no tunnelling, diffusion or count of equivalent paths. Where two fragments meet, a constant is per site, and is to be multiplied by both coverages. The adsorbate's atoms vibrate harmonically on a rigid slab, with imaginary modes and those under 50 cm⁻¹ raised to that, which understates the entropy of what is loosely bound.", "°C": [200, 300, 400], "forward": {"rev-vdW-DF2_zero_point_change_to_the_top_eV": -0.05, "rev-vdW-DF2_prefactor_over_the_top_at_300_°C_per_s": "8.2e+12", "log10_rate_constant_per_s": {"rev-vdW-DF2": [4.7, 6.2, 7.2], "r²SCAN+rVV10": [4.6, 6.1, 7.2], "optB88-vdW": [5.0, 6.4, 7.5], "RPBE": [4.7, 6.2, 7.3], "range": [0.4, 0.3, 0.3], "range_without_RPBE": [0.4, 0.3, 0.3]}}, "backward": {"rev-vdW-DF2_zero_point_change_to_the_top_eV": 0.01, "rev-vdW-DF2_prefactor_over_the_top_at_300_°C_per_s": "2.1e+12", "log10_rate_constant_per_s": {"rev-vdW-DF2": [0.4, 2.4, 3.9], "r²SCAN+rVV10": [-1.6, 0.8, 2.5], "optB88-vdW": [0.5, 2.5, 4.0], "RPBE": [-0.5, 1.8, 3.3], "range": [2.1, 1.7, 1.5], "range_without_RPBE": [2.1, 1.7, 1.5]}}}, "in_rev-vdW-DF2": {"apart": {"CHCO*": "C to 3 W (×2); O to 1 W", "CH*": "C to 4 W", "CO*": "C to 2 W; O to 1 W"}, "along_the_path": {"before": {"eV_against_the_top_on_the_structures_mesh": -0.81, "parting_C1–C3_Å": 1.42, "bonded": "C to 3 W (×2); O to 1 W"}, "top": {"eV_against_the_top_on_the_structures_mesh": 0.0, "parting_C1–C3_Å": 1.92, "bonded": "C to 3 W; C to 2 W; O to 1 W"}, "after": {"eV_against_the_top_on_the_structures_mesh": -0.93, "parting_C1–C3_Å": 3.19, "bonded": "C to 4 W; C to 2 W; O to 1 W"}}, "at_the_top": {"bonds_to_the_slab_Å": {"C1–W(s)": [2.11, 2.14, 2.33], "C3–W(s)": [1.99, 2.25], "O4–W(s)": [2.28]}, "own_bonds_Å": {"C1–H2": 1.1, "C1–C3": 1.92, "C3–O4": 1.24}, "bader_charge_e": -1.58, "bader_charges_e": {"C1": -0.89, "H2": 0.08, "C3": 0.34, "O4": -1.11}, "work_function_eV": {"clean": 5.02, "with_it": 5.05}, "d_band_centre_of_the_bonded_atoms_when_clean_eV": 0.0, "largest_move_of_a_slab_atom_Å": 0.14, "wavenumbers_cm-1": "341i 199 200 318 398 426 513 585 646 879 1497 3003", "structure_Å": "C1 0.00 0.00 1.44; H2 -0.20 0.06 2.52; C3 1.90 -0.19 1.63; O4 2.33 -1.15 2.28; W(s) 1.59 1.04 0.10; W(s) -0.26 -1.59 0.04; W(s) -1.17 1.06 0.05; W(s) 2.60 -1.65 0.07"}}, "run_times": ["a search for a fragment's poses with the learned potential PET-MAD (68 atoms): 401 s on 16 vCPUs (Intel Xeon).", "a search for a step's saddles with the learned potential PET-MAD (68 atoms): 546 s on 16 vCPUs (AMD EPYC).", "rev-vdW-DF2 search for a saddle and its ends in our DFT code, with the learned potential PET-MAD choosing the steps (68 atoms): 1,547 s on 16 vCPUs (AMD EPYC).", "rev-vdW-DF2 relaxation of a slab in our DFT code (64 atoms): 78 s on 16 vCPUs (Intel Xeon).", "rev-vdW-DF2 single point on a slab in our DFT code, with a search for lower electronic states, 3 runs (64 to 68 atoms): 35 to 337 s each on 16 vCPUs (AMD EPYC).", "r²SCAN+rVV10 single point on a slab in our DFT code, with a search for lower electronic states, 2 runs (64 to 68 atoms): 174 to 196 s each on 16 vCPUs (AMD EPYC, Intel Xeon).", "optB88-vdW single point on a slab in our DFT code, with a search for lower electronic states, 2 runs (64 to 68 atoms): 51 to 75 s each on 16 vCPUs (AMD EPYC).", "RPBE single point on a slab in our DFT code, with a search for lower electronic states, 2 runs (64 to 68 atoms): 36 to 56 s each on 16 vCPUs (AMD EPYC, Intel Xeon).", "searches for saddles and their ends with a learned potential, and not DFT (68 atoms): 13 s on one shared H100.", "rev-vdW-DF2 force constants of an adsorbate by finite differences in our DFT code (68 atoms): 799 s on 16 vCPUs (Intel Xeon)."]}